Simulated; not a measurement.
{"series": "XPS shifts: perfect cells of amorphous In–Ga–Zn oxides with In:Ga = 1:1", "what_changes": "Zn's share of the cations, and the rate of cooling where the members' names differ in it", "about": "These values are gathered from the members' own records, and the series may have further members that aren't given here. A pair of members is compared in the methods that have both. The methods disagree on it if two put it in opposite orders, each by more than any stated margin, and it's otherwise too close to tell if one is within that margin. Signs are counted likewise. A percentage is null where the mean size is within the margin. Agreement between methods doesn't show that they're right.", "quantities": [{"quantity": "the standard deviation over a film of the Ga 2p shift of an atom drawn at random, with the hole, in eV", "methods_and_checks": ["Plane-wave PAW DFT in VASP 6.6.1, with the potentials In_d, Ga_d_GW, Zn, O and H, at 450 eV, in a periodic amorphous cell of about 72 metal atoms, made self-consistent at the one k-point (¼, ¼, ¼). Each run begins with a rough one in PBEsol, which in a charged cell gives a BRMIX warning, as it starts from neutral atoms. Every run is a single point at a structure that r²SCAN relaxed in our DFT code, in a cell that a learned potential had quenched. r²SCAN and LAK are meta-GGAs, and HSE06 is a screened hybrid. A shift is a core electron's binding energy, as XPS sees it, less its element's mean in the perfect cell. An initial-state shift has no hole, and is that of the depth of r²SCAN's 1s level, for the metals too. A shift with the hole comes from the cost in total energy of taking an electron from one atom's O 1s, In 3d, Ga 2p or Zn 2p shell and out of the cell, while the valence electrons relax, without spin, and the atoms and the other core electrons are held. That cost less the 1s level's depth is set against its mean over eight O, or two atoms of that metal, drawn at random from the perfect cell, and the difference is added to the initial-state shift. So a cell's drawn atoms of one element have the same mean shift in every method, and the methods' agreement on the metals is partly by construction. The crystals were relaxed in r²SCAN in VASP, and then run likewise. In, Ga and Zn count as bonded to O within 2.65, 2.35 and 2.5 Å, and to H within 2.45, 2.2 and 2.25, and H to O within 1.3. An initial-state shift can have the wrong sign beside a defect: in our first 450 or so defects, r²SCAN's hole added 0.4 to 1.0 eV at a hydroxyl, and took 0.3 to 1.0 eV from a metal with trapped electrons, 0.2 ± 0.1 from a hydride's metal and 0.1 ± 0.2 from an O beside a vacancy. Beside a charged defect that was alone, with no free carriers, the shifts would be roughly 0.2 eV higher for each positive charge and lower for each negative one, which can be 100% of them, and that isn't added. The few drawn atoms leave the zero of the shifts with a hole unsure by about 0.04 eV, or 8% of a shift of 0.5 eV. In five defects' cells, a cutoff of 600 eV or four k-points moved r²SCAN's shifts by at most 0.01 eV, or 2% of their mean size. Between gases, such shifts were within about 5% of those of PySCF with all electrons, though each metal had only two or three gases. No larger cell was tried, and no second code has repeated a film. Against hydroxyls' measured O 1s shifts in eight crystalline hydroxides and oxyhydroxides, r²SCAN's were 14% (0.16 eV) off on average, mostly too small, which passes our bar of 25%. LAK's and HSE06's were 12% off. In amorphous InGaZnO₄, ZnGa₂O₄ and ZnAl₂O₄, seven separations of O 1s from a metal's line, less the same in that metal's own oxide, were 92% (0.23 eV) off in r²SCAN, which misses that bar, though the sources themselves scatter by 0.1 to 0.3 eV. The shifts of metal–metal bonds in GaSe and InSe had the right sign and were 33% too small, but are too few for a test. No shift at a vacancy or a hydride was checked. The methods share their atoms, so they can agree on a difference that is only the sample's scatter."], "members": [{"member": "In:Ga:Zn = 1:1:0, cooled at 10 K/ps", "note": "Over 16 values, with a standard error of about 0.04.", "r²SCAN": 0.22, "LAK": 0.22, "HSE06": 0.22}, {"member": "In:Ga:Zn = 2:2:1, cooled at 10 K/ps", "note": "Over 16 values, with a standard error of about 0.03.", "r²SCAN": 0.18, "LAK": 0.18, "HSE06": 0.18}, {"member": "In:Ga:Zn = 1:1:1, cooled at 10 K/ps", "note": "Over 16 values, with a standard error of about 0.05.", "r²SCAN": 0.25, "LAK": 0.26, "HSE06": 0.26}, {"member": "In:Ga:Zn = 1:1:2, cooled at 30 K/ps", "note": "Over 16 values, with a standard error of about 0.04.", "r²SCAN": 0.23, "LAK": 0.24, "HSE06": 0.23}, {"member": "In:Ga:Zn = 1:1:4, cooled at 10 K/ps", "note": "Over 12 values, with a standard error of about 0.05.", "r²SCAN": 0.25, "LAK": 0.26, "HSE06": 0.26}], "agreement": {"margin": 0.07, "all methods": {"on_each_member's_sign": {"agree": 5, "disagree": 0}, "on_each_pair's_order": {"agree": 0, "disagree": 0, "too_close_to_tell": 10}}, "LAK against r²SCAN": {"on_each_member's_sign": {"agree": 5, "disagree": 0}, "on_each_pair's_order": {"agree": 0, "disagree": 0, "too_close_to_tell": 10}, "mean_difference": 0.006, "mean_absolute_difference_as_percent_of_the_mean_size": 2.7, "mean_absolute_difference_in_changes_between_members_as_percent_of_their_mean_size": null}, "HSE06 against r²SCAN": {"on_each_member's_sign": {"agree": 5, "disagree": 0}, "on_each_pair's_order": {"agree": 0, "disagree": 0, "too_close_to_tell": 10}, "mean_difference": 0.004, "mean_absolute_difference_as_percent_of_the_mean_size": 1.8, "mean_absolute_difference_in_changes_between_members_as_percent_of_their_mean_size": null}}}, {"quantity": "the standard deviation over a film of the In 3d shift of an atom drawn at random, with the hole, in eV", "methods_and_checks": ["Plane-wave PAW DFT in VASP 6.6.1, with the potentials In_d, Ga_d_GW, Zn, O and H, at 450 eV, in a periodic amorphous cell of about 72 metal atoms, made self-consistent at the one k-point (¼, ¼, ¼). Each run begins with a rough one in PBEsol, which in a charged cell gives a BRMIX warning, as it starts from neutral atoms. Every run is a single point at a structure that r²SCAN relaxed in our DFT code, in a cell that a learned potential had quenched. r²SCAN and LAK are meta-GGAs, and HSE06 is a screened hybrid. A shift is a core electron's binding energy, as XPS sees it, less its element's mean in the perfect cell. An initial-state shift has no hole, and is that of the depth of r²SCAN's 1s level, for the metals too. A shift with the hole comes from the cost in total energy of taking an electron from one atom's O 1s, In 3d, Ga 2p or Zn 2p shell and out of the cell, while the valence electrons relax, without spin, and the atoms and the other core electrons are held. That cost less the 1s level's depth is set against its mean over eight O, or two atoms of that metal, drawn at random from the perfect cell, and the difference is added to the initial-state shift. So a cell's drawn atoms of one element have the same mean shift in every method, and the methods' agreement on the metals is partly by construction. The crystals were relaxed in r²SCAN in VASP, and then run likewise. In, Ga and Zn count as bonded to O within 2.65, 2.35 and 2.5 Å, and to H within 2.45, 2.2 and 2.25, and H to O within 1.3. An initial-state shift can have the wrong sign beside a defect: in our first 450 or so defects, r²SCAN's hole added 0.4 to 1.0 eV at a hydroxyl, and took 0.3 to 1.0 eV from a metal with trapped electrons, 0.2 ± 0.1 from a hydride's metal and 0.1 ± 0.2 from an O beside a vacancy. Beside a charged defect that was alone, with no free carriers, the shifts would be roughly 0.2 eV higher for each positive charge and lower for each negative one, which can be 100% of them, and that isn't added. The few drawn atoms leave the zero of the shifts with a hole unsure by about 0.04 eV, or 8% of a shift of 0.5 eV. In five defects' cells, a cutoff of 600 eV or four k-points moved r²SCAN's shifts by at most 0.01 eV, or 2% of their mean size. Between gases, such shifts were within about 5% of those of PySCF with all electrons, though each metal had only two or three gases. No larger cell was tried, and no second code has repeated a film. Against hydroxyls' measured O 1s shifts in eight crystalline hydroxides and oxyhydroxides, r²SCAN's were 14% (0.16 eV) off on average, mostly too small, which passes our bar of 25%. LAK's and HSE06's were 12% off. In amorphous InGaZnO₄, ZnGa₂O₄ and ZnAl₂O₄, seven separations of O 1s from a metal's line, less the same in that metal's own oxide, were 92% (0.23 eV) off in r²SCAN, which misses that bar, though the sources themselves scatter by 0.1 to 0.3 eV. The shifts of metal–metal bonds in GaSe and InSe had the right sign and were 33% too small, but are too few for a test. No shift at a vacancy or a hydride was checked. The methods share their atoms, so they can agree on a difference that is only the sample's scatter."], "members": [{"member": "In:Ga:Zn = 1:1:0, cooled at 10 K/ps", "note": "Over 16 values, with a standard error of about 0.05.", "r²SCAN": 0.28, "LAK": 0.29, "HSE06": 0.28}, {"member": "In:Ga:Zn = 2:2:1, cooled at 10 K/ps", "note": "Over 16 values, with a standard error of about 0.05.", "r²SCAN": 0.27, "LAK": 0.28, "HSE06": 0.29}, {"member": "In:Ga:Zn = 1:1:1, cooled at 10 K/ps", "note": "Over 16 values, with a standard error of about 0.05.", "r²SCAN": 0.29, "LAK": 0.31, "HSE06": 0.31}, {"member": "In:Ga:Zn = 1:1:2, cooled at 30 K/ps", "note": "Over 16 values, with a standard error of about 0.04.", "r²SCAN": 0.24, "LAK": 0.24, "HSE06": 0.24}, {"member": "In:Ga:Zn = 1:1:4, cooled at 10 K/ps", "note": "Over 12 values, with a standard error of about 0.04.", "r²SCAN": 0.2, "LAK": 0.22, "HSE06": 0.21}], "agreement": {"margin": 0.08, "all methods": {"on_each_member's_sign": {"agree": 5, "disagree": 0}, "on_each_pair's_order": {"agree": 1, "disagree": 0, "too_close_to_tell": 9}}, "LAK against r²SCAN": {"on_each_member's_sign": {"agree": 5, "disagree": 0}, "on_each_pair's_order": {"agree": 1, "disagree": 0, "too_close_to_tell": 9}, "mean_difference": 0.012, "mean_absolute_difference_as_percent_of_the_mean_size": 4.7, "mean_absolute_difference_in_changes_between_members_as_percent_of_their_mean_size": null}, "HSE06 against r²SCAN": {"on_each_member's_sign": {"agree": 5, "disagree": 0}, "on_each_pair's_order": {"agree": 1, "disagree": 0, "too_close_to_tell": 9}, "mean_difference": 0.01, "mean_absolute_difference_as_percent_of_the_mean_size": 3.9, "mean_absolute_difference_in_changes_between_members_as_percent_of_their_mean_size": null}}}, {"quantity": "the standard deviation over a film of the O 1s shift of an atom drawn at random, with the hole, in eV", "methods_and_checks": ["Plane-wave PAW DFT in VASP 6.6.1, with the potentials In_d, Ga_d_GW, Zn, O and H, at 450 eV, in a periodic amorphous cell of about 72 metal atoms, made self-consistent at the one k-point (¼, ¼, ¼). Each run begins with a rough one in PBEsol, which in a charged cell gives a BRMIX warning, as it starts from neutral atoms. Every run is a single point at a structure that r²SCAN relaxed in our DFT code, in a cell that a learned potential had quenched. r²SCAN and LAK are meta-GGAs, and HSE06 is a screened hybrid. A shift is a core electron's binding energy, as XPS sees it, less its element's mean in the perfect cell. An initial-state shift has no hole, and is that of the depth of r²SCAN's 1s level, for the metals too. A shift with the hole comes from the cost in total energy of taking an electron from one atom's O 1s, In 3d, Ga 2p or Zn 2p shell and out of the cell, while the valence electrons relax, without spin, and the atoms and the other core electrons are held. That cost less the 1s level's depth is set against its mean over eight O, or two atoms of that metal, drawn at random from the perfect cell, and the difference is added to the initial-state shift. So a cell's drawn atoms of one element have the same mean shift in every method, and the methods' agreement on the metals is partly by construction. The crystals were relaxed in r²SCAN in VASP, and then run likewise. In, Ga and Zn count as bonded to O within 2.65, 2.35 and 2.5 Å, and to H within 2.45, 2.2 and 2.25, and H to O within 1.3. An initial-state shift can have the wrong sign beside a defect: in our first 450 or so defects, r²SCAN's hole added 0.4 to 1.0 eV at a hydroxyl, and took 0.3 to 1.0 eV from a metal with trapped electrons, 0.2 ± 0.1 from a hydride's metal and 0.1 ± 0.2 from an O beside a vacancy. Beside a charged defect that was alone, with no free carriers, the shifts would be roughly 0.2 eV higher for each positive charge and lower for each negative one, which can be 100% of them, and that isn't added. The few drawn atoms leave the zero of the shifts with a hole unsure by about 0.04 eV, or 8% of a shift of 0.5 eV. In five defects' cells, a cutoff of 600 eV or four k-points moved r²SCAN's shifts by at most 0.01 eV, or 2% of their mean size. Between gases, such shifts were within about 5% of those of PySCF with all electrons, though each metal had only two or three gases. No larger cell was tried, and no second code has repeated a film. Against hydroxyls' measured O 1s shifts in eight crystalline hydroxides and oxyhydroxides, r²SCAN's were 14% (0.16 eV) off on average, mostly too small, which passes our bar of 25%. LAK's and HSE06's were 12% off. In amorphous InGaZnO₄, ZnGa₂O₄ and ZnAl₂O₄, seven separations of O 1s from a metal's line, less the same in that metal's own oxide, were 92% (0.23 eV) off in r²SCAN, which misses that bar, though the sources themselves scatter by 0.1 to 0.3 eV. The shifts of metal–metal bonds in GaSe and InSe had the right sign and were 33% too small, but are too few for a test. No shift at a vacancy or a hydride was checked. The methods share their atoms, so they can agree on a difference that is only the sample's scatter."], "members": [{"member": "In:Ga:Zn = 1:1:0, cooled at 10 K/ps", "note": "Over 64 values, with a standard error of about 0.04.", "r²SCAN": 0.45, "LAK": 0.45, "HSE06": 0.46}, {"member": "In:Ga:Zn = 2:2:1, cooled at 10 K/ps", "note": "Over 64 values, with a standard error of about 0.04.", "r²SCAN": 0.44, "LAK": 0.45, "HSE06": 0.45}, {"member": "In:Ga:Zn = 1:1:1, cooled at 10 K/ps", "note": "Over 64 values, with a standard error of about 0.04.", "r²SCAN": 0.45, "LAK": 0.46, "HSE06": 0.47}, {"member": "In:Ga:Zn = 1:1:2, cooled at 30 K/ps", "note": "Over 64 values, with a standard error of about 0.04.", "r²SCAN": 0.43, "LAK": 0.44, "HSE06": 0.45}, {"member": "In:Ga:Zn = 1:1:4, cooled at 10 K/ps", "note": "Over 48 values, with a standard error of about 0.03.", "r²SCAN": 0.33, "LAK": 0.34, "HSE06": 0.35}], "agreement": {"margin": 0.06, "all methods": {"on_each_member's_sign": {"agree": 5, "disagree": 0}, "on_each_pair's_order": {"agree": 4, "disagree": 0, "too_close_to_tell": 6}}, "LAK against r²SCAN": {"on_each_member's_sign": {"agree": 5, "disagree": 0}, "on_each_pair's_order": {"agree": 4, "disagree": 0, "too_close_to_tell": 6}, "mean_difference": 0.008, "mean_absolute_difference_as_percent_of_the_mean_size": 1.9, "mean_absolute_difference_in_changes_between_members_as_percent_of_their_mean_size": null}, "HSE06 against r²SCAN": {"on_each_member's_sign": {"agree": 5, "disagree": 0}, "on_each_pair's_order": {"agree": 4, "disagree": 0, "too_close_to_tell": 6}, "mean_difference": 0.016, "mean_absolute_difference_as_percent_of_the_mean_size": 3.8, "mean_absolute_difference_in_changes_between_members_as_percent_of_their_mean_size": null}}}, {"quantity": "the mean over a film of the binding energy of O 1s less Ga 2p's, less the same in crystalline β-Ga₂O₃, in eV", "methods_and_checks": ["Plane-wave PAW DFT in VASP 6.6.1, with the potentials In_d, Ga_d_GW, Zn, O and H, at 450 eV, in a periodic amorphous cell of about 72 metal atoms, made self-consistent at the one k-point (¼, ¼, ¼). Each run begins with a rough one in PBEsol, which in a charged cell gives a BRMIX warning, as it starts from neutral atoms. Every run is a single point at a structure that r²SCAN relaxed in our DFT code, in a cell that a learned potential had quenched. r²SCAN and LAK are meta-GGAs, and HSE06 is a screened hybrid. A shift is a core electron's binding energy, as XPS sees it, less its element's mean in the perfect cell. An initial-state shift has no hole, and is that of the depth of r²SCAN's 1s level, for the metals too. A shift with the hole comes from the cost in total energy of taking an electron from one atom's O 1s, In 3d, Ga 2p or Zn 2p shell and out of the cell, while the valence electrons relax, without spin, and the atoms and the other core electrons are held. That cost less the 1s level's depth is set against its mean over eight O, or two atoms of that metal, drawn at random from the perfect cell, and the difference is added to the initial-state shift. So a cell's drawn atoms of one element have the same mean shift in every method, and the methods' agreement on the metals is partly by construction. The crystals were relaxed in r²SCAN in VASP, and then run likewise. In, Ga and Zn count as bonded to O within 2.65, 2.35 and 2.5 Å, and to H within 2.45, 2.2 and 2.25, and H to O within 1.3. An initial-state shift can have the wrong sign beside a defect: in our first 450 or so defects, r²SCAN's hole added 0.4 to 1.0 eV at a hydroxyl, and took 0.3 to 1.0 eV from a metal with trapped electrons, 0.2 ± 0.1 from a hydride's metal and 0.1 ± 0.2 from an O beside a vacancy. Beside a charged defect that was alone, with no free carriers, the shifts would be roughly 0.2 eV higher for each positive charge and lower for each negative one, which can be 100% of them, and that isn't added. The few drawn atoms leave the zero of the shifts with a hole unsure by about 0.04 eV, or 8% of a shift of 0.5 eV. In five defects' cells, a cutoff of 600 eV or four k-points moved r²SCAN's shifts by at most 0.01 eV, or 2% of their mean size. Between gases, such shifts were within about 5% of those of PySCF with all electrons, though each metal had only two or three gases. No larger cell was tried, and no second code has repeated a film. Against hydroxyls' measured O 1s shifts in eight crystalline hydroxides and oxyhydroxides, r²SCAN's were 14% (0.16 eV) off on average, mostly too small, which passes our bar of 25%. LAK's and HSE06's were 12% off. In amorphous InGaZnO₄, ZnGa₂O₄ and ZnAl₂O₄, seven separations of O 1s from a metal's line, less the same in that metal's own oxide, were 92% (0.23 eV) off in r²SCAN, which misses that bar, though the sources themselves scatter by 0.1 to 0.3 eV. The shifts of metal–metal bonds in GaSe and InSe had the right sign and were 33% too small, but are too few for a test. No shift at a vacancy or a hydride was checked. The methods share their atoms, so they can agree on a difference that is only the sample's scatter."], "members": [{"member": "In:Ga:Zn = 1:1:0, cooled at 10 K/ps", "note": "Over 8 values, with a standard error of about 0.03.", "r²SCAN": -0.31, "LAK": -0.3, "HSE06": -0.3}, {"member": "In:Ga:Zn = 2:2:1, cooled at 10 K/ps", "note": "Over 8 values, with a standard error of about 0.02.", "r²SCAN": -0.31, "LAK": -0.28, "HSE06": -0.31}, {"member": "In:Ga:Zn = 1:1:1, cooled at 10 K/ps", "note": "Over 8 values, with a standard error of about 0.03.", "r²SCAN": -0.25, "LAK": -0.24, "HSE06": -0.25}, {"member": "In:Ga:Zn = 1:1:2, cooled at 30 K/ps", "note": "Over 8 values, with a standard error of about 0.03.", "r²SCAN": -0.25, "LAK": -0.25, "HSE06": -0.27}, {"member": "In:Ga:Zn = 1:1:4, cooled at 10 K/ps", "note": "Over 6 values, with a standard error of about 0.05.", "r²SCAN": -0.22, "LAK": -0.21, "HSE06": -0.24}], "agreement": {"margin": 0.07, "all methods": {"on_each_member's_sign": {"agree": 5, "disagree": 0}, "on_each_pair's_order": {"agree": 0, "disagree": 0, "too_close_to_tell": 10}}, "LAK against r²SCAN": {"on_each_member's_sign": {"agree": 5, "disagree": 0}, "on_each_pair's_order": {"agree": 1, "disagree": 0, "too_close_to_tell": 9}, "mean_difference": 0.012, "mean_absolute_difference_as_percent_of_the_mean_size": 4.5, "mean_absolute_difference_in_changes_between_members_as_percent_of_their_mean_size": null}, "HSE06 against r²SCAN": {"on_each_member's_sign": {"agree": 5, "disagree": 0}, "on_each_pair's_order": {"agree": 0, "disagree": 0, "too_close_to_tell": 10}, "mean_difference": -0.006, "mean_absolute_difference_as_percent_of_the_mean_size": 3.7, "mean_absolute_difference_in_changes_between_members_as_percent_of_their_mean_size": null}}}, {"quantity": "the mean over a film of the binding energy of O 1s less In 3d's, less the same in crystalline In₂O₃, in eV", "methods_and_checks": ["Plane-wave PAW DFT in VASP 6.6.1, with the potentials In_d, Ga_d_GW, Zn, O and H, at 450 eV, in a periodic amorphous cell of about 72 metal atoms, made self-consistent at the one k-point (¼, ¼, ¼). Each run begins with a rough one in PBEsol, which in a charged cell gives a BRMIX warning, as it starts from neutral atoms. Every run is a single point at a structure that r²SCAN relaxed in our DFT code, in a cell that a learned potential had quenched. r²SCAN and LAK are meta-GGAs, and HSE06 is a screened hybrid. A shift is a core electron's binding energy, as XPS sees it, less its element's mean in the perfect cell. An initial-state shift has no hole, and is that of the depth of r²SCAN's 1s level, for the metals too. A shift with the hole comes from the cost in total energy of taking an electron from one atom's O 1s, In 3d, Ga 2p or Zn 2p shell and out of the cell, while the valence electrons relax, without spin, and the atoms and the other core electrons are held. That cost less the 1s level's depth is set against its mean over eight O, or two atoms of that metal, drawn at random from the perfect cell, and the difference is added to the initial-state shift. So a cell's drawn atoms of one element have the same mean shift in every method, and the methods' agreement on the metals is partly by construction. The crystals were relaxed in r²SCAN in VASP, and then run likewise. In, Ga and Zn count as bonded to O within 2.65, 2.35 and 2.5 Å, and to H within 2.45, 2.2 and 2.25, and H to O within 1.3. An initial-state shift can have the wrong sign beside a defect: in our first 450 or so defects, r²SCAN's hole added 0.4 to 1.0 eV at a hydroxyl, and took 0.3 to 1.0 eV from a metal with trapped electrons, 0.2 ± 0.1 from a hydride's metal and 0.1 ± 0.2 from an O beside a vacancy. Beside a charged defect that was alone, with no free carriers, the shifts would be roughly 0.2 eV higher for each positive charge and lower for each negative one, which can be 100% of them, and that isn't added. The few drawn atoms leave the zero of the shifts with a hole unsure by about 0.04 eV, or 8% of a shift of 0.5 eV. In five defects' cells, a cutoff of 600 eV or four k-points moved r²SCAN's shifts by at most 0.01 eV, or 2% of their mean size. Between gases, such shifts were within about 5% of those of PySCF with all electrons, though each metal had only two or three gases. No larger cell was tried, and no second code has repeated a film. Against hydroxyls' measured O 1s shifts in eight crystalline hydroxides and oxyhydroxides, r²SCAN's were 14% (0.16 eV) off on average, mostly too small, which passes our bar of 25%. LAK's and HSE06's were 12% off. In amorphous InGaZnO₄, ZnGa₂O₄ and ZnAl₂O₄, seven separations of O 1s from a metal's line, less the same in that metal's own oxide, were 92% (0.23 eV) off in r²SCAN, which misses that bar, though the sources themselves scatter by 0.1 to 0.3 eV. The shifts of metal–metal bonds in GaSe and InSe had the right sign and were 33% too small, but are too few for a test. No shift at a vacancy or a hydride was checked. The methods share their atoms, so they can agree on a difference that is only the sample's scatter."], "members": [{"member": "In:Ga:Zn = 1:1:0, cooled at 10 K/ps", "note": "Over 8 values, with a standard error of about 0.02.", "r²SCAN": 0.09, "LAK": 0.1, "HSE06": 0.08}, {"member": "In:Ga:Zn = 2:2:1, cooled at 10 K/ps", "note": "Over 8 values, with a standard error of about 0.02.", "r²SCAN": 0.08, "LAK": 0.08, "HSE06": 0.06}, {"member": "In:Ga:Zn = 1:1:1, cooled at 10 K/ps", "note": "Over 8 values, with a standard error of about 0.03.", "r²SCAN": 0.14, "LAK": 0.14, "HSE06": 0.11}, {"member": "In:Ga:Zn = 1:1:2, cooled at 30 K/ps", "note": "Over 8 values, with a standard error of about 0.02.", "r²SCAN": 0.14, "LAK": 0.13, "HSE06": 0.11}, {"member": "In:Ga:Zn = 1:1:4, cooled at 10 K/ps", "note": "Over 6 values, with a standard error of about 0.02.", "r²SCAN": 0.14, "LAK": 0.12, "HSE06": 0.09}], "agreement": {"margin": 0.04, "all methods": {"on_each_member's_sign": {"agree": 5, "disagree": 0}, "on_each_pair's_order": {"agree": 2, "disagree": 0, "too_close_to_tell": 8}}, "LAK against r²SCAN": {"on_each_member's_sign": {"agree": 5, "disagree": 0}, "on_each_pair's_order": {"agree": 2, "disagree": 0, "too_close_to_tell": 8}, "mean_difference": -0.004, "mean_absolute_difference_as_percent_of_the_mean_size": 6.8, "mean_absolute_difference_in_changes_between_members_as_percent_of_their_mean_size": null}, "HSE06 against r²SCAN": {"on_each_member's_sign": {"agree": 5, "disagree": 0}, "on_each_pair's_order": {"agree": 2, "disagree": 0, "too_close_to_tell": 8}, "mean_difference": -0.028, "mean_absolute_difference_as_percent_of_the_mean_size": 23.7, "mean_absolute_difference_in_changes_between_members_as_percent_of_their_mean_size": null}}}, {"quantity": "the standard deviation over a film of the Zn 2p shift of an atom drawn at random, with the hole, in eV", "methods_and_checks": ["Plane-wave PAW DFT in VASP 6.6.1, with the potentials In_d, Ga_d_GW, Zn, O and H, at 450 eV, in a periodic amorphous cell of about 72 metal atoms, made self-consistent at the one k-point (¼, ¼, ¼). Each run begins with a rough one in PBEsol, which in a charged cell gives a BRMIX warning, as it starts from neutral atoms. Every run is a single point at a structure that r²SCAN relaxed in our DFT code, in a cell that a learned potential had quenched. r²SCAN and LAK are meta-GGAs, and HSE06 is a screened hybrid. A shift is a core electron's binding energy, as XPS sees it, less its element's mean in the perfect cell. An initial-state shift has no hole, and is that of the depth of r²SCAN's 1s level, for the metals too. A shift with the hole comes from the cost in total energy of taking an electron from one atom's O 1s, In 3d, Ga 2p or Zn 2p shell and out of the cell, while the valence electrons relax, without spin, and the atoms and the other core electrons are held. That cost less the 1s level's depth is set against its mean over eight O, or two atoms of that metal, drawn at random from the perfect cell, and the difference is added to the initial-state shift. So a cell's drawn atoms of one element have the same mean shift in every method, and the methods' agreement on the metals is partly by construction. The crystals were relaxed in r²SCAN in VASP, and then run likewise. In, Ga and Zn count as bonded to O within 2.65, 2.35 and 2.5 Å, and to H within 2.45, 2.2 and 2.25, and H to O within 1.3. An initial-state shift can have the wrong sign beside a defect: in our first 450 or so defects, r²SCAN's hole added 0.4 to 1.0 eV at a hydroxyl, and took 0.3 to 1.0 eV from a metal with trapped electrons, 0.2 ± 0.1 from a hydride's metal and 0.1 ± 0.2 from an O beside a vacancy. Beside a charged defect that was alone, with no free carriers, the shifts would be roughly 0.2 eV higher for each positive charge and lower for each negative one, which can be 100% of them, and that isn't added. The few drawn atoms leave the zero of the shifts with a hole unsure by about 0.04 eV, or 8% of a shift of 0.5 eV. In five defects' cells, a cutoff of 600 eV or four k-points moved r²SCAN's shifts by at most 0.01 eV, or 2% of their mean size. Between gases, such shifts were within about 5% of those of PySCF with all electrons, though each metal had only two or three gases. No larger cell was tried, and no second code has repeated a film. Against hydroxyls' measured O 1s shifts in eight crystalline hydroxides and oxyhydroxides, r²SCAN's were 14% (0.16 eV) off on average, mostly too small, which passes our bar of 25%. LAK's and HSE06's were 12% off. In amorphous InGaZnO₄, ZnGa₂O₄ and ZnAl₂O₄, seven separations of O 1s from a metal's line, less the same in that metal's own oxide, were 92% (0.23 eV) off in r²SCAN, which misses that bar, though the sources themselves scatter by 0.1 to 0.3 eV. The shifts of metal–metal bonds in GaSe and InSe had the right sign and were 33% too small, but are too few for a test. No shift at a vacancy or a hydride was checked. The methods share their atoms, so they can agree on a difference that is only the sample's scatter."], "members": [{"member": "In:Ga:Zn = 2:2:1, cooled at 10 K/ps", "note": "Over 16 values, with a standard error of about 0.04.", "r²SCAN": 0.23, "LAK": 0.23, "HSE06": 0.23}, {"member": "In:Ga:Zn = 1:1:1, cooled at 10 K/ps", "note": "Over 16 values, with a standard error of about 0.06.", "r²SCAN": 0.32, "LAK": 0.34, "HSE06": 0.33}, {"member": "In:Ga:Zn = 1:1:2, cooled at 30 K/ps", "note": "Over 16 values, with a standard error of about 0.05.", "r²SCAN": 0.28, "LAK": 0.29, "HSE06": 0.29}, {"member": "In:Ga:Zn = 1:1:4, cooled at 10 K/ps", "note": "Over 12 values, with a standard error of about 0.05.", "r²SCAN": 0.25, "LAK": 0.27, "HSE06": 0.26}], "agreement": {"margin": 0.08, "all methods": {"on_each_member's_sign": {"agree": 4, "disagree": 0}, "on_each_pair's_order": {"agree": 1, "disagree": 0, "too_close_to_tell": 5}}, "LAK against r²SCAN": {"on_each_member's_sign": {"agree": 4, "disagree": 0}, "on_each_pair's_order": {"agree": 1, "disagree": 0, "too_close_to_tell": 5}, "mean_difference": 0.0125, "mean_absolute_difference_as_percent_of_the_mean_size": 4.6, "mean_absolute_difference_in_changes_between_members_as_percent_of_their_mean_size": null}, "HSE06 against r²SCAN": {"on_each_member's_sign": {"agree": 4, "disagree": 0}, "on_each_pair's_order": {"agree": 1, "disagree": 0, "too_close_to_tell": 5}, "mean_difference": 0.0075, "mean_absolute_difference_as_percent_of_the_mean_size": 2.8, "mean_absolute_difference_in_changes_between_members_as_percent_of_their_mean_size": null}}}, {"quantity": "the mean over a film of the binding energy of O 1s less Zn 2p's, less the same in crystalline ZnO, in eV", "methods_and_checks": ["Plane-wave PAW DFT in VASP 6.6.1, with the potentials In_d, Ga_d_GW, Zn, O and H, at 450 eV, in a periodic amorphous cell of about 72 metal atoms, made self-consistent at the one k-point (¼, ¼, ¼). Each run begins with a rough one in PBEsol, which in a charged cell gives a BRMIX warning, as it starts from neutral atoms. Every run is a single point at a structure that r²SCAN relaxed in our DFT code, in a cell that a learned potential had quenched. r²SCAN and LAK are meta-GGAs, and HSE06 is a screened hybrid. A shift is a core electron's binding energy, as XPS sees it, less its element's mean in the perfect cell. An initial-state shift has no hole, and is that of the depth of r²SCAN's 1s level, for the metals too. A shift with the hole comes from the cost in total energy of taking an electron from one atom's O 1s, In 3d, Ga 2p or Zn 2p shell and out of the cell, while the valence electrons relax, without spin, and the atoms and the other core electrons are held. That cost less the 1s level's depth is set against its mean over eight O, or two atoms of that metal, drawn at random from the perfect cell, and the difference is added to the initial-state shift. So a cell's drawn atoms of one element have the same mean shift in every method, and the methods' agreement on the metals is partly by construction. The crystals were relaxed in r²SCAN in VASP, and then run likewise. In, Ga and Zn count as bonded to O within 2.65, 2.35 and 2.5 Å, and to H within 2.45, 2.2 and 2.25, and H to O within 1.3. An initial-state shift can have the wrong sign beside a defect: in our first 450 or so defects, r²SCAN's hole added 0.4 to 1.0 eV at a hydroxyl, and took 0.3 to 1.0 eV from a metal with trapped electrons, 0.2 ± 0.1 from a hydride's metal and 0.1 ± 0.2 from an O beside a vacancy. Beside a charged defect that was alone, with no free carriers, the shifts would be roughly 0.2 eV higher for each positive charge and lower for each negative one, which can be 100% of them, and that isn't added. The few drawn atoms leave the zero of the shifts with a hole unsure by about 0.04 eV, or 8% of a shift of 0.5 eV. In five defects' cells, a cutoff of 600 eV or four k-points moved r²SCAN's shifts by at most 0.01 eV, or 2% of their mean size. Between gases, such shifts were within about 5% of those of PySCF with all electrons, though each metal had only two or three gases. No larger cell was tried, and no second code has repeated a film. Against hydroxyls' measured O 1s shifts in eight crystalline hydroxides and oxyhydroxides, r²SCAN's were 14% (0.16 eV) off on average, mostly too small, which passes our bar of 25%. LAK's and HSE06's were 12% off. In amorphous InGaZnO₄, ZnGa₂O₄ and ZnAl₂O₄, seven separations of O 1s from a metal's line, less the same in that metal's own oxide, were 92% (0.23 eV) off in r²SCAN, which misses that bar, though the sources themselves scatter by 0.1 to 0.3 eV. The shifts of metal–metal bonds in GaSe and InSe had the right sign and were 33% too small, but are too few for a test. No shift at a vacancy or a hydride was checked. The methods share their atoms, so they can agree on a difference that is only the sample's scatter."], "members": [{"member": "In:Ga:Zn = 2:2:1, cooled at 10 K/ps", "note": "Over 8 values, with a standard error of about 0.04.", "r²SCAN": -0.32, "LAK": -0.3, "HSE06": -0.27}, {"member": "In:Ga:Zn = 1:1:1, cooled at 10 K/ps", "note": "Over 8 values, with a standard error of about 0.04.", "r²SCAN": -0.35, "LAK": -0.33, "HSE06": -0.31}, {"member": "In:Ga:Zn = 1:1:2, cooled at 30 K/ps", "note": "Over 8 values, with a standard error of about 0.02.", "r²SCAN": -0.37, "LAK": -0.37, "HSE06": -0.34}, {"member": "In:Ga:Zn = 1:1:4, cooled at 10 K/ps", "note": "Over 6 values, with a standard error of about 0.04.", "r²SCAN": -0.28, "LAK": -0.28, "HSE06": -0.26}], "agreement": {"margin": 0.05, "all methods": {"on_each_member's_sign": {"agree": 4, "disagree": 0}, "on_each_pair's_order": {"agree": 1, "disagree": 0, "too_close_to_tell": 5}}, "LAK against r²SCAN": {"on_each_member's_sign": {"agree": 4, "disagree": 0}, "on_each_pair's_order": {"agree": 1, "disagree": 0, "too_close_to_tell": 5}, "mean_difference": 0.01, "mean_absolute_difference_as_percent_of_the_mean_size": 3.0, "mean_absolute_difference_in_changes_between_members_as_percent_of_their_mean_size": null}, "HSE06 against r²SCAN": {"on_each_member's_sign": {"agree": 4, "disagree": 0}, "on_each_pair's_order": {"agree": 1, "disagree": 0, "too_close_to_tell": 5}, "mean_difference": 0.035, "mean_absolute_difference_as_percent_of_the_mean_size": 10.6, "mean_absolute_difference_in_changes_between_members_as_percent_of_their_mean_size": null}}}]}